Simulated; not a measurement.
{"formula": "Sc6ZnAl3", "space_group": "P2_1/m", "property": "orbital make-up of the electronic states", "method": {"name": "r²SCAN, with Löwdin's projections of the states", "program": "our DFT code", "known_error": "In our tests on 61 crystals, our DFT code and VASP agreed within 0.05 eV on a centre and 1 point on a share nine times in ten, but another choice of orbitals often changes a share by 10 to 60% of itself, and typically moves a centre by 0.1 eV, or by 0.3 for an early metal's d and 0.7 for a metal's p."}, "notes": ["Our DFT code projects the states on free atoms' orbitals, made orthogonal by Löwdin's method, and our own script averages over energy, so counts and shares are approximate.", "A shell's centre is the mean energy of the middle 80% of its filled states, over all its element's atoms, and its marks are the means around their 10% and 90% points. Its count includes its share of the bonds, so a formally empty shell has one too.", "In our tests against measurement (in arXiv:1505.05245 and arXiv:2007.11150), r²SCAN put the d states of Zn and Cd 1.6 to 3.2 eV too high.", "Energies are from the Fermi level, and states are counted down to −17 eV. A shell may have gaps between its marks, so its centre is a mean and needn't be a level. Weight in a distant band can pull a mark far out, and the centre too.", "Densities of states are of both spins, and are converged to about 5%, except beside narrow peaks and in dips. Those at the Fermi level are averaged over about 0.1 eV, so beside a steep edge they take in its tail.", "The rest of the states lies in shells that aren't named, such as most elements' outer s, or in no orbital, as between the atoms. Most metals' empty p shells aren't projected on, so their neighbours' counts and shares take in part of that weight.", "The d shell of Sc is wide enough to take in part of the neighbours' states, so its weight in the filled states and at the Fermi level can be too high."], "caution": "The crystal's structure or ground state is in some doubt; see the notes after the results.", "structure": {"cell": {"a": 8.352, "b": 4.831, "c": 10.615, "beta": 109.07}, "sites": [["Sc", "2e", 0.0385, 0.25, 0.4188], ["Sc", "2e", 0.2559, 0.25, 0.0027], ["Sc", "2e", 0.3607, 0.25, 0.3334], ["Sc", "2e", 0.4012, 0.25, 0.6281], ["Sc", "2e", 0.6582, 0.25, 0.1958], ["Sc", "2e", 0.8339, 0.25, 0.833], ["Zn", "2e", 0.5394, 0.25, 0.9027], ["Al", "2e", 0.1106, 0.25, 0.7183], ["Al", "2e", 0.7285, 0.25, 0.5299], ["Al", "2e", 0.9712, 0.25, 0.1256]], "relaxed_in": "r²SCAN", "starting_structure": "a calculated one from the Alexandria database"}, "values": {"filled_shells": {"Sc 3d": {"electrons_per_atom": 1.9, "centre_eV": -1.34, "lower_mark_eV": -4.0, "upper_mark_eV": -0.2}, "Zn 3d": {"electrons_per_atom": 9.9, "centre_eV": -7.21, "lower_mark_eV": -7.3, "upper_mark_eV": -7.1}, "Al 3p": {"electrons_per_atom": 2.6, "centre_eV": -2.21, "lower_mark_eV": -5.0, "upper_mark_eV": -0.7}}, "states_at_the_fermi_level_per_eV_per_atom": 0.76, "mean_states_per_eV_per_atom_in_ranges_from_the_fermi_level": {"−1.5 to 0 eV": 0.75, "−0.3 to 0 eV": 0.81, "0 to 0.3 eV": 0.8, "0 to 1.5 eV": 0.94}, "shares_at_the_fermi_level_percent": {"Sc 3d": 79, "Al 3p": 11, "the rest": 10}, "states_at_the_fermi_level_per_eV_per_atom_of_its_element": {"Sc 3d": 0.99, "Zn 3d": 0.023, "Al 3p": 0.27}}, "ground_state": {"method": "r²SCAN", "program": "our DFT code", "energy_above_hull_meV_per_atom": 37, "magnetic_order": "antiferromagnetic", "kind_of_order_is_decided_in_this_method": false}, "notes_on_the_results": {"notes": ["Within 1.5 eV of the Fermi level the density of states, per eV and atom and averaged over about 0.1 eV, is highest (1.47) at the upper end of that range. Within 1.5 eV of the Fermi level it is lowest (0.46) at −0.85 eV.", "The remaining notes are on the crystal's structure and ground state.", "The magnetic order is undecided, since the lowest states are too close to rank with confidence. DFT often gives a metal weak moments that the real one lacks, so this one's may not be real."]}, "run_times": {"this_property": ["Our DFT code, r²SCAN single point with density of states (40 atoms, 96 k-points, 420-point k-mesh for the density of states, spin-polarised): 6.5 min on 16 vCPUs (AMD EPYC)."]}}